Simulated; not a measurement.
{"formula": "Hf3Pd4In2", "space_group": "P-3m1", "property": "Bader charges", "method": {"name": "r²SCAN, with Bader's analysis of the density", "program": "our DFT code", "known_error": "In our tests on over 100 crystals, our DFT code's and VASP's mean charges of an element differed by 0.01 e in the median, and by about 0.3 e at most, in perchlorates, where our DFT code's match a calculation with all the electrons."}, "notes": ["Sites are numbered by element in the order of the structure's list, and are given only where an element's atoms differ by 0.05 e or more.", "A Bader charge is not an oxidation state: in a salt it's usually smaller, and in an alloy it also counts how the atoms share the space.", "Our own script averages the atoms' charges, and gives any maximum of the density on a bond between two like atoms of a non-metal or metalloid to those atoms.", "Electrons between the atoms, as in an electride, count as an atom's unless the density has a maximum there.", "The values leave out spin–orbit coupling."], "structure": {"cell": {"a": 4.637, "c": 8.714}, "sites": [["Hf", "1a", 0, 0, 0], ["Hf", "2d", "1/3", "2/3", 0.4163], ["Pd", "2c", 0, 0, 0.3395], ["Pd", "2d", "1/3", "2/3", 0.0875], ["In", "2d", "1/3", "2/3", 0.7736]], "relaxed_in": "r²SCAN", "starting_structure": "a calculated one from the Alexandria database"}, "values": {"mean_charges_e": {"Hf": 1.46, "Pd": -1.11, "In": 0.04}, "charges_of_unlike_sites_e": {"Hf1": 1.78, "Hf2": 1.3, "Pd1": -1.23, "Pd2": -0.99}, "mean_basin_volumes_Å3": {"Hf": 14.8, "Pd": 20.2, "In": 18.6}}, "ground_state": {"method": "r²SCAN", "program": "our DFT code", "energy_above_hull_meV_per_atom": 82, "magnetic_order": "none"}, "run_times": {"this_property": ["Our DFT code, r²SCAN single point with Bader charges (9 atoms, 648 k-points): 51 s on 4 vCPUs (Intel Xeon)."]}}